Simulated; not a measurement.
{"formula": "Ba2MnSnO6", "space_group": "Fm-3m", "property": "electronic permittivity and Born charges", "method": {"name": "HSE06 perturbation theory, with the ions held, on the structure from r²SCAN+U (U = 1.7 eV on Mn), in its magnetic order and averaged over that order's domains", "program": "dft", "known_error": "In our tests of HSE06 on 15 magnetic insulators, beside four in which it gave no value or didn't finish, the electronic permittivity was typically 6% from the measured one, and no crystal's mean error was much over 10%, except in two compounds of Eu, whose values were 20 and 51% too high."}, "notes": ["The indices and the reflectance, at normal incidence, hold well below the gap and above the vibrations, and the polarisability is by Clausius and Mossotti's relation.", "Tensors have x along a and y in the plane of a and b, and a Born tensor is that of the atom at its site's listed position, with a row for each direction of the field.", "The structure's stability wasn't tested in HSE06.", "The values leave out spin–orbit coupling.", "The remaining notes are on the crystal's structure and ground state.", "In our tests on oxides, the gap in r²SCAN with a U missed measured ones by 0.5 eV on average, and was about as often too wide as too narrow.", "r²SCAN+U can choose the wrong magnetic order, or give one to a crystal that really has none."], "caution": "Some of these results are doubtful; see the notes after them.", "structure": {"cell": {"a": 8.035}, "sites": [["Ba", "8c", 0.25, 0.25, 0.25], ["Mn", "4a", 0, 0, 0], ["Sn", "4b", 0.5, 0.5, 0.5], ["O", "24e", 0.2418, 0, 0]], "relaxed_in": "r²SCAN+U (U = 1.7 eV on Mn)", "starting_structure": "a calculated one from the Alexandria database"}, "values": {"electronic_permittivity": 5.53, "refractive_index": 2.35, "principal_refractive_indices": [2.352, 2.352, 2.352], "birefringence": 0.0, "reflectance_below_the_gap": 0.163, "electronic_polarisability_Å3_per_formula_unit": 18.6, "electronic_permittivity_tensor": [[5.53, 0, 0], [0, 5.53, 0], [0, 0, 5.53]], "born_charges_e": [{"site": "Ba", "mean": 2.76}, {"site": "Mn", "mean": 4.84}, {"site": "Sn", "mean": 5.91}, {"site": "O", "mean": -2.71, "tensor": [[-4.54, 0, 0], [0, -1.79, 0], [0, 0, -1.79]]}]}, "ground_state": {"method": "r²SCAN+U", "program": "dft", "energy_above_hull_meV_per_atom": 71, "magnetic_order": "antiferromagnetic"}, "notes_on_the_results": {"notes": ["Where the gap without exact exchange is narrow or closed, as it is here, HSE06's electronic permittivity can be far off."]}, "run_times": {"this_property": ["HSE06 single point (20 atoms, 36 k-points, spin-polarised): 33 s on 16 vCPUs (Intel Xeon).", "HSE06 DFPT permittivity and Born charges with their ground state (20 atoms, 36 k-points, further k-points of its own for the field's response, spin-polarised): 8.6 min on 32 vCPUs (Intel Xeon).", "Together these used 4.8 vCPU-hours."]}}